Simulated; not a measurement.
{"formula": "EuZn2Si2O7", "space_group": "Cmcm", "property": "relaxed structure and formation energy", "method": {"name": "r²SCAN", "program": "dft", "known_error": "On oxides and halides in our tests, it missed measured formation enthalpies by 0.07 eV per atom and volumes by 1% on average. Its competing phases and elements may have used any of our builds. Put on one zero, their energies agreed within 0.13 meV per atom in nine of ten, but about one magnetic run in fifty ended in another state."}, "notes": ["A learned potential took the relaxation's first steps, and DFT finished it. No distortion of lower symmetry was looked for, except any that an order of spins or orbitals brings, so the crystal may be unstable against one.", "The hull is built from a list of measured and predicted phases of these elements, in the same method. Most of those were relaxed by a learned potential and then loosely by DFT, which in a few left the potential's cell as it was.", "A label such as O1 counts that element's sites, in the structure's order.", "Our list of phases has no other structure of this formula, so none was compared.", "r²SCAN can make the volume of a compound of divalent Eu 5% too small.", "r²SCAN can choose the wrong magnetic order in a metal."], "caution": "Some of these results are doubtful; see the notes after them.", "structure": {"cell": {"a": 12.861, "b": 7.814, "c": 6.373}, "sites": [["Eu", "4c", 0, 0.2251, 0.25], ["Zn", "8e", 0.2843, 0, 0], ["Si", "8g", 0.1169, 0.8046, 0.25], ["O", "4c", 0, 0.901, 0.25], ["O", "8g", 0.1971, 0.967, 0.25], ["O", "16h", 0.1246, 0.3041, 0.536]], "relaxed_in": "r²SCAN", "before_relaxation": {"source": "a guess, made by putting other elements into another crystal's structure, and relaxing or resizing it with learned potentials", "space_group": "Cmcm", "cell": {"a": 12.793, "b": 7.797, "c": 6.422}, "sites": [["Eu", "4c", 0, 0.2237, 0.25], ["Zn", "8e", 0.2842, 0, 0], ["Si", "8g", 0.1168, 0.8049, 0.25], ["O", "4c", 0, 0.9021, 0.25], ["O", "8g", 0.1969, 0.9686, 0.25], ["O", "16h", 0.1237, 0.3042, 0.5371]]}}, "values": {"formation_energy_eV_per_atom": -2.652, "energy_above_hull_meV_per_atom": 11, "cohesive_energy_eV_per_atom": 5.51, "band_gap_eV": 0.0, "states_at_fermi_level_per_eV_per_atom": 0.08, "unenhanced_sommerfeld_coefficient_mJ_per_K2_per_mol_of_atoms": 0.18, "density_g_per_cm3": 4.68, "volume_Å3_per_atom": 13.34, "magnetic_order": "antiferromagnetic", "kind_of_order_is_decided_in_this_method": false, "net_moment_μB_per_formula_unit": 0.0, "dimensions_of_bonding": 3, "is_polar": false, "nearest_neighbours_Å": {"Si–O": 1.61, "Zn–O": 1.94, "Eu–O": 2.5}, "neighbours": {"Eu": "5 O (4 at 2.50 and 1 at 2.53 Å) [EuO₅ square pyramid; 4 more O at 3.24 to 3.34 Å]", "Zn": "4 O (2 at 1.94 and 2 at 1.97 Å) [ZnO₄ tetrahedron]", "Si": "4 O (2 at 1.61, 1 at 1.64 and 1 at 1.68 Å) [SiO₄ tetrahedron, angles 103 to 116°]", "O1": "2 Si at 1.68 Å (127° apart) and 1 Eu at 2.53 Å", "O2": "1 Si at 1.64 Å and 2 Zn at 1.97 Å", "O3": "1 Si at 1.61 Å, 1 Zn at 1.94 Å (Si–O–Zn 124°) and 1 Eu at 2.50 Å"}, "shortest_distances_of_other_pairs_Å": {"Si–Si": 3.01, "Zn–Si": 3.08, "Zn–Zn": 3.19, "Eu–Si": 3.53, "Eu–Zn": 3.85}, "lowest_mixture_of_other_formulas": [{"formula": "Eu2ZnSi2O7", "space_group": "P-42_1m", "share_of_atoms": 0.5, "formation_energy_eV_per_atom": -2.967, "structure_is_by_analogy": true}, {"formula": "Zn2SiO4", "space_group": "R-3", "share_of_atoms": 0.438, "formation_energy_eV_per_atom": -2.263, "structure_is_from": "the Materials Project"}, {"formula": "SiO2", "space_group": "P3_221", "share_of_atoms": 0.062, "formation_energy_eV_per_atom": -3.021, "structure_is_from": "the Materials Project"}], "energy_above_that_mixture_meV_per_atom": 11}, "notes_on_the_results": {"notes": ["The states at the Fermi level are averaged over about 0.1 eV. Its bands overlap so little that this average may be what gives it most of them, so they and the Sommerfeld coefficient are only rough.", "Through its 5 O, Eu shares corners with 4 Zn and 6 Si. Through its 4 O, Zn shares corners with 2 Eu, 2 Zn (Zn–O–Zn 108°) and 4 Si. Through its 4 O, Si shares corners with 3 Eu, 4 Zn and 1 Si (Si–O–Si 127°).", "The formation energy is relative to distorted bcc Eu (antiferromagnetic in r²SCAN), hcp Zn, diamond Si and O₂ molecules.", "The relaxed crystal is itself among the listed phases, one built by analogy with a form of BaZn₂Si₂O₇.", "The magnetic order is undecided, since the lowest states are too close to rank with confidence.", "Any gap is under 0.05 eV, as the valence and conduction bands touch or nearly do. They are at most 0.03 eV apart. r²SCAN puts europium's filled 4f states too high, which often closes a gap. In that functional the crystal's electrons nearly fill whole bands, so the real one may well be a semiconductor."]}, "run_times": {"relaxation_and_ground_state": ["The learned potential PET-OMat, first guess at the structure, which DFT may not use (24 atoms): 12 s on 4 vCPUs (Intel Xeon).", "r²SCAN single point (24 atoms, 36 k-points, spin-polarised): 34 s on 4 vCPUs (Intel Xeon).", "r²SCAN single point, 11 runs (spin-polarised): from 10 s (24 atoms, 144 k-points, light settings) to 58 s (24 atoms, 288 k-points) on 16 vCPUs, summing to 4.3 min.", "r²SCAN relaxation (24 atoms, 120 k-points, spin-polarised, 6 steps): 42 s on 16 vCPUs (Intel Xeon).", "r²SCAN single point with band energies, 2 runs (24 atoms, 288 k-points, spin-polarised): 27 s (bands at 24 k-points) and 1.7 min (bands at 136 k-points) on 16 vCPUs.", "Together these used 2.0 vCPU-hours."]}}